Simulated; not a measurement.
{"formula": "Gd2YTaO7", "space_group": "Cmcm", "property": "relaxed structure and formation energy", "method": {"name": "r²SCAN", "program": "dft", "known_error": "On oxides and halides in our tests, it missed measured formation enthalpies by 0.07 eV per atom and volumes by 1% on average. Its competing phases and elements may have used any of our builds. Put on one zero, their energies agreed within 0.13 meV per atom in nine of ten, but about one magnetic run in fifty ended in another state."}, "notes": ["A learned potential took the relaxation's first steps, and DFT finished it. No distortion of lower symmetry was looked for, except any that an order of spins or orbitals brings, so the crystal may be unstable against one.", "The values with spin–orbit coupling rest on a further run, with no atom moved and the spins started along c. All the others leave it out.", "The hull is built from a list of measured and predicted phases of these elements, in the same method. Most of those were relaxed by a learned potential and then loosely by DFT, which in a few left the potential's cell as it was.", "In our tests the cohesive energies of 22 transition metals missed by 0.4 eV per atom on average, and a compound carries its elements' errors in proportion.", "A label such as O1 counts that element's sites, in the structure's order.", "The formation energy is relative to ferromagnetic hcp Gd, hcp Y (ferromagnetic in r²SCAN, unlike the real metal; the moments lower that metal by about 40 meV per Y atom), bcc Ta and O₂ molecules.", "Our list of phases has no other structure of this formula, so none was compared.", "In a wide-gap oxide of Ti, V, Nb, Ta, Mo or W, the gap in r²SCAN is typically 0 to 15% below the measured edge of absorption, by our tests.", "With spin–orbit coupling a gap in r²SCAN is usually too narrow, so it needn't be nearer the real one than the gap without.", "r²SCAN can choose the wrong magnetic order, or give one to a crystal that really has none."], "values": {"formation_energy_eV_per_atom": -3.643, "energy_above_hull_meV_per_atom": 17, "cohesive_energy_eV_per_atom": 7.28, "band_gap_eV": 3.9, "gap_is_direct": false, "least_direct_gap_eV": 4.02, "density_g_per_cm3": 7.77, "volume_Å3_per_atom": 13.53, "magnetic_order": "antiferromagnetic", "kind_of_order_is_decided_in_this_method": true, "net_moment_μB_per_formula_unit": 0.0, "formation_energy_with_spin_orbit_eV_per_atom": -3.642, "band_gap_with_spin_orbit_eV": 3.78, "dimensions_of_bonding": 3, "is_polar": false, "nearest_neighbours_Å": {"Ta–O": 1.97, "Gd–O": 2.23, "Y–O": 2.31}, "neighbours": {"Gd": "7 O at 2.23 to 2.50 Å", "Y": "8 O (2 at 2.31, 2 at 2.36 and 4 at 2.63 Å) [distorted YO₈ cube]", "Ta": "6 O (4 at 1.97 and 2 at 1.99 Å) [TaO₆ octahedron, angles 84 to 96°]", "O1 and O3": "2 Gd at 2.23 to 2.29 Å and 2 Y at 2.31 to 2.36 Å", "O2": "2 Ta at 1.99 Å (141° apart) and 2 Gd at 2.50 Å", "O4": "1 Ta at 1.97 Å, 2 Gd at 2.31 and 2.43 Å and 1 Y at 2.63 Å"}, "shortest_distances_of_other_pairs_Å": {"Gd–Gd": 3.48, "Gd–Ta": 3.56, "Gd–Y": 3.69, "Y–Ta": 3.73, "Y–Y": 3.76, "Ta–Ta": 3.76}, "lowest_mixture_of_other_formulas": [{"formula": "Gd3TaO7", "space_group": "C222_1", "share_of_atoms": 0.667, "formation_energy_eV_per_atom": -3.632, "structure_is_from": "the Materials Project"}, {"formula": "Y3TaO7", "space_group": "C222_1", "share_of_atoms": 0.333, "formation_energy_eV_per_atom": -3.715, "structure_is_from": "the Materials Project"}], "energy_above_that_mixture_meV_per_atom": 17}, "structure": {"cell": {"a": 7.46, "b": 10.611, "c": 7.52}, "sites": [["Gd", "8g", 0.2331, 0.2674, 0.25], ["Y", "4a", 0, 0, 0], ["Ta", "4b", 0, 0.5, 0], ["O", "4c", 0, 0.1352, 0.25], ["O", "4c", 0, 0.4372, 0.25], ["O", "4c", 0, 0.8737, 0.25], ["O", "16h", 0.1957, 0.3767, 0.5315]], "relaxed_in": "r²SCAN", "before_relaxation": {"source": "a guess, made by putting other elements into another crystal's structure, and relaxing or resizing it with learned potentials", "space_group": "Cmcm", "cell": {"a": 7.479, "b": 10.597, "c": 7.516}, "sites": [["Gd", "8g", 0.2328, 0.2676, 0.25], ["Y", "4a", 0, 0, 0], ["Ta", "4b", 0, 0.5, 0], ["O", "4c", 0, 0.1351, 0.25], ["O", "4c", 0, 0.4367, 0.25], ["O", "4c", 0, 0.8734, 0.25], ["O", "16h", 0.1958, 0.3765, 0.5316]]}}, "notes_on_the_results": {"notes": ["Through its 7 O, Gd shares edges with 3 Gd, 4 Y and 2 Ta, and corners with 1 Gd and 2 Ta. Through its 8 O, Y shares edges with 8 Gd, 2 Y and 2 Ta. Through its 6 O, Ta shares edges with 4 Gd and 2 Y, and corners with 4 Gd and 2 Ta (Ta–O–Ta 141°).", "The relaxed crystal is itself among the listed phases, one built by analogy with a form of Dy₂YTaO₇.", "The band gap is indirect, from the zone-boundary point k = (0, 1, 0) to Γ. The least direct gap lies at the zone-boundary point k = (0, 1, 0). Here k is in the reciprocal axes of the conventional cell."]}, "run_times": {"relaxation_and_ground_state": ["The learned potential PET-OMat, first guess at the structure, which DFT may not use (22 atoms): 9 s on 4 vCPUs (AMD EPYC).", "r²SCAN single point, 8 runs (22 atoms, spin-polarised): from 24 s to 69 s (both of those: 36 k-points, light settings) on 4 vCPUs (Intel Xeon), summing to 4.8 min.", "r²SCAN single point, 12 runs (spin-polarised): from 15 s (44 atoms, 24 k-points, light settings) to 41 s (22 atoms, 128 k-points) on 16 vCPUs (Intel Xeon), summing to 5.0 min.", "r²SCAN relaxation (22 atoms, 36 k-points, spin-polarised, 6 steps): 29 s on 16 vCPUs (Intel Xeon).", "r²SCAN single point with band energies, 3 runs (22 atoms, 128 k-points, spin-polarised): from 54 s (bands at 53 k-points) to 70 s (bands at 23 k-points) on 16 vCPUs (Intel Xeon), summing to 3.1 min.", "r²SCAN single point with band energies (22 atoms, 3×3×3 k-mesh, bands at 10 k-points, spin-polarised): 41 s on 4 vCPUs (Intel Xeon).", "r²SCAN+SOC single point with band energies, 2 runs (22 atoms, 3×3×3 k-mesh): 65 s (bands at 10 k-points) and 69 s (with a search for the band edges over many further k-points) on 16 vCPUs (Intel Xeon).", "Together these used 3.3 vCPU-hours."]}}